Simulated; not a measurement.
{"material": "amorphous SiO₂/largely crystalline HfO₂ with an oxide layer of 50% Ce and 50% Nb", "family": "dipole layers between amorphous silica and largely crystalline hafnia", "design": {"dopant": "Nb", "codopant": "Ce", "share": 50}, "added_cations_1e14_per_cm2": {"Ce": 3.63, "Nb": 3.63}, "method": "Learned potentials made this structure. NEP89 quenched the two films, and PET-MAD relaxed them, and then, with every mass set to 25 u, melted the middle of the stack at 5000 K, held it at 3200 K for 4.5 ps, cooled it to 1400 K in 9 ps and then to 100 K, and relaxed it. r²SCAN at 500 eV (PAW, Γ point, dipole correction) then relaxed it for up to 12 steps, towards 0.12 eV/Å. Atoms tagged 0 stayed where the potentials put them, and those tagged 2 moved as one body. The undoped stacks' and crystalline oxides' values were calculated beforehand in the DFT code, with the same PAW files. A threshold shift is the vacuum step of a blank, which is the same stack with a layer of HfO₂, less this stack's.", "check_against_measurements": "This method missed its check: for six elements, differences between mean shifts were 0.32 V off, where 0.25 was allowed and predicting no change gives 0.44. That supports a large change's direction, and not its size. The other quantities are unchecked. No measured shift was compared for Ce. No measured shift was compared for Nb.", "limits": "There is no silicon channel, gate metal or fixed charge, and the layer was put at the interface by hand. The potentials have no explicit long-range electrostatics. PET-MAD's energies favour large dipoles more than r²SCAN's do, so it probably exaggerates differences between layers. The slab's free faces can set its gap. The melt's height is fixed by an assumed volume for each oxide, which the added thickness mostly repeats.", "note": "This is one small glass. Its step scatters from glass to glass by 0.6 to 1.2 V, depending on the layer, so only the mean of many is a prediction. A state's shares are as the DFT code divides it among the atoms, and another division would give other shares.", "zero_of_the_shifts": "The blank only adds HfO₂ to HfO₂, which should shift nothing, yet its vacuum step lies 0.26 ± 0.05 V from that of the stack with no layer, for an unknown cause. So the zero of these shifts is unsure by about that much, and those from the blank were mostly more negative than the measured ones.", "threshold_shift_of_all_cells_V": {"mean": -0.477, "standard_error": 0.052, "cells": 123, "mean_from_the_stack_with_no_layer": -0.204}, "r2SCAN": {"vacuum_step_hafnia_less_silica_eV": -1.1, "slab_gap_eV": 1.541, "highest_filled_state_shares": {"Si": 0.0, "O": 0.95, "Hf": 0.05, "Nb": 0.0, "Ce": 0.0}, "lowest_empty_state_shares": {"Si": 0.0, "O": 0.04, "Hf": 0.0, "Nb": 0.0, "Ce": 0.96}, "threshold_shift_V": -0.812, "largest_force_left_eV_per_angstrom": 0.09, "dopants": {"Ce": {"effective_coordination_number": 4.81, "oxygen_bond_angstrom": 2.202, "share_of_its_oxygens_on_Si": 0.44, "share_of_its_oxygens_on_Hf": 0.28}, "Nb": {"effective_coordination_number": 4.49, "oxygen_bond_angstrom": 1.913, "share_of_its_oxygens_on_Si": 0.35, "share_of_its_oxygens_on_Hf": 0.29}}, "Si_O_Si_bridges": 41, "oxygens_on_one_Si": 14, "O_O_bonds": 0}, "structure_from_the_learned_potentials": {"cell_angstrom": [10.5, 10.5, 30.0], "elements": "Si Si O O O O Si Si O Si Si Si O O Si O O O O O Si Si Si O Si Si O O Si Si O Si O O O O O Si Si O O O O O O O O O O O Si O Si O O O Si O O O Si O O O O O O O O Si Si O O O O O O O O Hf Hf O Hf Hf O O Hf O O Hf Hf O O O Hf O O O O O O O Hf O O Hf Hf Hf Hf O O Hf Hf O O O Hf Hf O O O O O O Hf O O Hf Hf O O O O Hf O O Hf O O O Hf O Hf O O O Nb O Ce Nb O O Ce Ce Nb Nb O O O O O O O O O O Ce O O O", "tags": "01010001011101111101010101100000111011110001101110110101101000011001101012222211222222211221121212121111111222211221222111212212121221111122111111111111111111111111111111", "positions_angstrom": [[0.085, 1.847, 6.423], [1.161, 8.339, 9.492], [5.733, 1.923, 9.086], [4.19, 9.508, 17.158], [9.48, 2.924, 5.792], [9.494, 8.159, 6.363], [8.336, 3.964, 6.419], [1.065, 1.093, 13.708], [6.788, 7.422, 6.133], [2.926, 4.499, 11.018], [6.852, 1.069, 9.852], [2.602, 9.781, 11.796], [6.843, 3.628, 5.844], [7.11, 3.527, 16.181], [6.234, 8.727, 10.428], [4.971, 1.035, 13.6], [7.566, 7.781, 10.805], [6.868, 10.038, 16.69], [8.656, 5.58, 6.314], [7.41, 5.998, 15.207], [0.212, 9.227, 6.714], [10.366, 4.686, 10.914], [4.4, 2.756, 8.69], [8.197, 4.24, 18.828], [8.275, 7.118, 6.795], [8.795, 7.144, 9.9], [1.904, 9.382, 10.421], [4.267, 8.167, 5.352], [3.259, 9.254, 6.102], [3.869, 7.798, 8.47], [1.657, 8.867, 5.991], [5.261, 3.991, 6.105], [3.022, 5.835, 20.851], [10.302, 7.744, 10.169], [3.172, 6.554, 14.128], [4.216, 2.88, 5.48], [1.448, 9.141, 16.57], [5.281, 0.387, 12.171], [7.22, 3.156, 14.576], [3.668, 3.556, 9.905], [1.594, 2.156, 5.874], [10.28, 0.24, 6.227], [2.362, 7.375, 8.898], [4.961, 8.012, 9.696], [1.386, 10.407, 12.66], [8.092, 7.309, 8.415], [8.324, 1.536, 9.43], [3.13, 3.644, 12.4], [9.918, 3.291, 10.26], [3.715, 9.208, 7.672], [10.112, 3.7, 13.715], [6.729, 9.974, 9.512], [5.203, 6.975, 6.031], [8.519, 3.868, 13.915], [8.313, 3.641, 7.999], [3.79, 0.345, 11.451], [5.732, 8.963, 16.97], [0.012, 2.103, 8.024], [9.145, 5.631, 10.346], [4.516, 6.73, 7.47], [3.172, 1.799, 6.151], [5.078, 5.465, 5.405], [3.427, 1.845, 7.762], [10.398, 4.765, 12.516], [1.423, 4.833, 10.467], [3.462, 0.288, 5.594], [4.916, 3.97, 7.717], [3.479, 5.976, 11.398], [5.806, 9.341, 11.886], [9.313, 2.744, 8.893], [3.809, 6.928, 12.693], [0.502, 9.185, 8.332], [5.499, 0.811, 19.022], [4.372, 4.207, 22.836], [1.896, 2.451, 24.593], [4.705, 5.956, 24.647], [9.955, 2.449, 24.648], [1.896, 5.954, 24.594], [5.424, 3.986, 19.027], [9.544, 5.95, 19.344], [3.262, 9.453, 23.12], [7.145, 9.455, 24.592], [5.85, 7.702, 24.222], [0.598, 4.199, 24.223], [4.372, 0.704, 22.836], [1.844, 7.704, 22.635], [0.597, 7.7, 24.222], [0.278, 4.246, 18.767], [2.478, 1.671, 14.155], [0.601, 0.7, 24.223], [8.513, 9.452, 23.12], [9.19, 6.203, 17.257], [3.467, 5.892, 17.111], [9.625, 0.701, 22.835], [4.307, 2.38, 19.493], [7.095, 7.7, 22.635], [8.352, 0.7, 19.162], [1.896, 9.452, 24.593], [0.395, 0.565, 18.895], [7.146, 5.955, 24.595], [5.703, 2.449, 20.962], [2.966, 9.447, 20.987], [6.858, 4.209, 20.505], [8.252, 5.823, 20.974], [5.67, 9.468, 20.81], [1.732, 7.656, 20.461], [1.594, 4.182, 20.478], [3.261, 5.956, 23.121], [5.847, 0.702, 24.223], [4.704, 9.452, 24.647], [7.142, 2.452, 24.592], [4.252, 9.576, 19.293], [9.487, 9.434, 19.377], [9.955, 5.95, 24.645], [1.845, 4.203, 22.637], [3.624, 3.664, 15.408], [8.512, 2.45, 23.121], [8.512, 5.951, 23.12], [4.702, 2.456, 24.648], [0.489, 9.376, 20.74], [2.933, 4.037, 18.907], [9.581, 9.508, 17.3], [9.622, 4.198, 22.836], [8.236, 2.57, 20.868], [3.262, 2.455, 23.12], [7.094, 0.702, 22.636], [2.996, 0.726, 19.125], [5.847, 4.204, 24.224], [9.496, 2.446, 19.092], [7.092, 4.204, 22.637], [8.377, 7.703, 19.248], [1.845, 0.705, 22.635], [9.623, 7.702, 22.833], [6.824, 7.802, 20.494], [7.538, 1.596, 14.502], [8.202, 9.494, 21.024], [6.87, 0.73, 20.545], [7.614, 9.512, 13.768], [4.373, 7.704, 22.834], [9.955, 9.45, 24.647], [1.612, 0.661, 20.571], [3.269, 7.706, 19.101], [4.262, 5.741, 18.997], [5.914, 8.425, 18.538], [6.416, 1.277, 11.408], [5.417, 6.862, 12.805], [10.341, 7.78, 16.605], [0.445, 3.994, 15.065], [3.149, 7.682, 15.963], [0.807, 0.635, 16.949], [5.74, 6.1, 20.444], [5.53, 7.982, 15.678], [1.884, 4.302, 16.605], [7.088, 7.603, 13.813], [7.456, 5.259, 16.873], [4.024, 2.8, 13.854], [3.221, 8.45, 12.466], [0.513, 5.942, 20.748], [5.834, 3.539, 13.832], [6.068, 5.991, 17.706], [0.301, 0.45, 15.001], [0.433, 2.426, 20.574], [1.992, 1.966, 16.921], [2.948, 2.475, 21.023], [9.744, 1.774, 17.061], [0.351, 7.622, 18.813], [8.457, 0.029, 15.443], [1.196, 6.546, 16.113], [0.058, 2.229, 13.131], [9.319, 8.073, 15.144]]}, "structure_after_r2SCAN": {"cell_angstrom": [10.5, 10.5, 30.0], "elements": "Si Si O O O O Si Si O Si Si Si O O Si O O O O O Si Si Si O Si Si O O Si Si O Si O O O O O Si Si O O O O O O O O O O O Si O Si O O O Si O O O Si O O O O O O O O Si Si O O O O O O O O Hf Hf O Hf Hf O O Hf O O Hf Hf O O O Hf O O O O O O O Hf O O Hf Hf Hf Hf O O Hf Hf O O O Hf Hf O O O O O O Hf O O Hf Hf O O O O Hf O O Hf O O O Hf O Hf O O O Nb O Ce Nb O O Ce Ce Nb Nb O O O O O O O O O O Ce O O O", "tags": "01010001011101111101010101100000111011110001101110110101101000011001101012222211222222211221121212121111111222211221222111212212121221111122111111111111111111111111111111", "positions_angstrom": [[0.085, 1.847, 6.423], [1.152, 8.327, 9.487], [5.733, 1.923, 9.086], [4.231, 9.054, 17.342], [9.48, 2.924, 5.792], [9.494, 8.159, 6.363], [8.336, 3.964, 6.419], [1.044, 0.848, 13.828], [6.788, 7.422, 6.133], [2.943, 4.385, 11.1], [6.835, 1.064, 9.873], [2.598, 9.659, 11.83], [6.843, 3.628, 5.844], [7.16, 3.084, 16.289], [6.242, 8.699, 10.446], [4.946, 0.862, 13.657], [7.556, 7.734, 10.791], [6.846, 9.722, 16.825], [8.656, 5.58, 6.314], [7.446, 5.61, 15.451], [0.212, 9.227, 6.714], [10.354, 4.617, 11.007], [4.4, 2.756, 8.69], [8.25, 3.782, 18.984], [8.275, 7.118, 6.795], [8.788, 7.104, 9.907], [1.867, 9.358, 10.449], [4.267, 8.167, 5.352], [3.259, 9.254, 6.102], [3.869, 7.798, 8.47], [1.657, 8.867, 5.991], [5.261, 3.991, 6.105], [3.077, 5.341, 21.004], [10.295, 7.706, 10.134], [3.229, 6.474, 14.185], [4.216, 2.88, 5.48], [1.473, 8.771, 16.691], [5.266, 0.297, 12.189], [7.233, 2.819, 14.658], [3.655, 3.51, 9.924], [1.594, 2.156, 5.874], [10.28, 0.24, 6.227], [2.362, 7.375, 8.898], [4.956, 8.006, 9.704], [1.393, 10.178, 12.777], [8.092, 7.309, 8.415], [8.305, 1.552, 9.451], [3.164, 3.484, 12.459], [9.927, 3.271, 10.259], [3.715, 9.208, 7.672], [10.1, 3.45, 13.795], [6.731, 9.964, 9.545], [5.203, 6.975, 6.031], [8.506, 3.597, 14.02], [8.313, 3.641, 7.999], [3.758, 0.257, 11.507], [5.795, 8.57, 17.138], [0.012, 2.103, 8.024], [9.159, 5.618, 10.466], [4.516, 6.73, 7.47], [3.172, 1.799, 6.151], [5.078, 5.465, 5.405], [3.427, 1.845, 7.762], [10.345, 4.547, 12.615], [1.425, 4.774, 10.625], [3.462, 0.288, 5.594], [4.916, 3.97, 7.717], [3.536, 5.838, 11.478], [5.832, 9.287, 11.912], [9.313, 2.744, 8.893], [3.856, 6.831, 12.731], [0.502, 9.185, 8.332], [5.567, 0.328, 19.206], [4.416, 3.719, 22.999], [1.939, 1.963, 24.757], [4.748, 5.468, 24.811], [9.998, 1.961, 24.812], [1.94, 5.466, 24.758], [5.489, 3.499, 19.202], [9.612, 5.495, 19.514], [3.305, 8.965, 23.284], [7.188, 8.967, 24.756], [5.893, 7.214, 24.386], [0.642, 3.711, 24.386], [4.416, 0.216, 23.0], [1.888, 7.216, 22.798], [0.641, 7.212, 24.385], [0.346, 3.8, 18.919], [2.442, 1.492, 14.244], [0.644, 0.212, 24.387], [8.556, 8.964, 23.284], [9.257, 5.745, 17.404], [3.447, 5.41, 17.308], [9.668, 0.213, 22.999], [4.368, 1.897, 19.674], [7.138, 7.212, 22.798], [8.428, 0.231, 19.325], [1.939, 8.964, 24.757], [0.48, 0.048, 19.012], [7.19, 5.467, 24.758], [5.754, 1.966, 21.14], [3.014, 8.963, 21.149], [6.91, 3.732, 20.678], [8.311, 5.342, 21.134], [5.721, 8.975, 20.992], [1.789, 7.186, 20.622], [1.655, 3.701, 20.642], [3.305, 5.468, 23.284], [5.891, 0.214, 24.386], [4.747, 8.965, 24.811], [7.186, 1.964, 24.756], [4.315, 9.098, 19.483], [9.554, 8.96, 19.526], [9.999, 5.462, 24.809], [1.888, 3.715, 22.801], [3.6, 3.416, 15.517], [8.555, 1.962, 23.285], [8.556, 5.463, 23.284], [4.745, 1.968, 24.812], [0.534, 8.907, 20.913], [2.987, 3.537, 19.068], [9.576, 9.036, 17.42], [9.666, 3.71, 23.0], [8.284, 2.095, 21.021], [3.306, 1.967, 23.284], [7.138, 0.214, 22.8], [3.06, 0.242, 19.301], [5.89, 3.716, 24.387], [9.54, 1.99, 19.241], [7.136, 3.716, 22.801], [8.44, 7.225, 19.402], [1.888, 0.217, 22.799], [9.667, 7.214, 22.997], [6.888, 7.323, 20.658], [7.587, 1.268, 14.497], [8.261, 9.014, 21.172], [6.937, 0.248, 20.709], [7.592, 9.115, 14.044], [4.417, 7.217, 22.997], [9.998, 8.962, 24.811], [1.664, 0.179, 20.728], [3.348, 7.226, 19.269], [4.307, 5.24, 19.163], [6.02, 8.015, 18.684], [6.351, 1.252, 11.428], [5.461, 6.772, 12.851], [10.335, 7.329, 16.727], [0.446, 3.722, 15.148], [3.214, 7.271, 16.17], [0.882, 0.187, 17.081], [5.801, 5.629, 20.591], [5.619, 7.577, 15.856], [1.865, 3.882, 16.774], [7.139, 7.198, 14.017], [7.487, 4.79, 17.067], [3.998, 2.6, 13.927], [3.25, 8.311, 12.418], [0.57, 5.469, 20.917], [5.839, 3.293, 13.982], [6.086, 5.536, 17.877], [0.311, 0.16, 15.124], [0.487, 1.939, 20.696], [2.072, 1.516, 17.052], [2.993, 1.993, 21.188], [9.798, 1.364, 17.238], [0.42, 7.171, 18.98], [8.455, -0.235, 15.619], [1.271, 6.162, 16.278], [0.022, 1.967, 13.236], [9.425, 7.583, 15.211]]}, "run_times": ["melt and quench of 2 cells with the learned potential PET-MAD, 64 runs (170 atoms): 2,594 to 6,460 s each on 4 vCPUs (AMD EPYC, Intel Xeon).", "r²SCAN relaxation, 128 runs (170 atoms): 470 to 13,228 s each on 16 vCPUs (AMD EPYC, Intel Xeon).", "HSE06 single point, 4 runs (170 atoms): 803 to 1,091 s each on 16 vCPUs (AMD EPYC)."]}